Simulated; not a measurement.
{"material": "amorphous ZrSiO₄", "defect": "N in place of O", "method": "These results are calculated by density functional theory, in the hybrid HSE06 unless a key names another functional. The film is modelled by 6 periodic cells, with no surface, which were chosen from 8 for a low energy, a wide gap and few dangling bonds. First the learned potential PET-MAD-S 1.6 quenched them from the melt at about 70 K/ps, with springs to keep hot anions from pairing. r²SCAN then aged each by keeping whichever of over 100 local disturbances lowered it, and r²SCAN+rVV10 relaxed it to zero stress. Plain r²SCAN then relaxed its atoms once more. Each site is a random O atom of a cell. The film only relaxes about the defect, and isn't melted or annealed with it, so an impurity that was there during growth may be bonded otherwise. Our plane-wave PAW DFT code relaxed each charge at fixed volume and spin, first in r²SCAN (500 eV) from distorted starts and from the neighbouring charges' structures, and then in HSE06 (450 eV) from the best of those, at Γ. Spin–orbit coupling and zero-point motion are left out. Charged cells have Kumagai and Oba's correction, and vertical levels that of Gake et al., both in our own code, with the film's dielectric constants from perturbation theory in r²SCAN, at Γ in one to three of its cells.", "known_error": "In our tests, mostly on vacancies, H and main-group guests in oxides and nitrides, a site's thermodynamic level in HSE06 moved by 0.05 eV in VASP at the same structures (root mean square), by 0.2 in a cell four times as large, and by 0.2 with 60% more starts, which moved a mean of six sites by 0.1. Most hardly moved, and a few by 1 eV or more. Those starts moved HSE06's vertical levels by 0.4 eV, and formation energies in both HSE06 and r²SCAN by 0.2, apart from two sites in Si₃N₄. Where we compared them, HSE06's gaps of such cells lay from about 1.5 eV under measured ones (SiO₂ and AlN) to about 1 over (Nb₂O₅), so whether a level near an edge is in a real film's gap isn't settled.", "check_against_measurements": "In HSE06, eleven vertical levels in amorphous oxides were 0.9 eV from measured absorption, photoemission and detrapping energies (root mean square), which misses our bar of 0.6, though an absorption also has the attraction that these leave out. The error in a change was 1.2 eV, against 2.1 for predicting none. HSE06's thermodynamic levels in two silicate glasses failed against redox potentials in melts: under 80% of pairs were in order, and changes were worse than predicting none. A melt compensates each charge and these cells don't, and the errors follow the defect's charge, by about 1 eV for each unit.", "definitions": "A level is the Fermi level at which two relaxed charges are equal in energy, whatever barrier lies between them. A vertical level keeps the atoms of its first charge, and has no attraction between electron and hole. Each method's edges are its own highest filled and lowest empty levels of the same cell with nothing added. They can be tail states, and they and the film's own traps can lie on the miscoordinated atoms that a fast quench leaves. U is the level at which a charge gains an electron less that at which it loses one. It is given only at sites where every carrier is on or beside the defect, so its mean needn't be the difference of the mean levels. A carrier counts as spread if under about half of it lies in a sphere of 15 atoms' volume. So small a cell can't hold a shallow, hydrogen-like state. A state with no unpaired electron is spin-restricted. Each method has its own state of each charge, which is the lowest that it found, except that one with a spread carrier has to be 0.7 eV lower to count, and one with a carrier trapped elsewhere 0.5 eV. Charges that weren't tried can be lower, as the film itself can trap further carriers. A bond is any contact within 0.45 Å of the covalent radii's sum that no third atom bridges at over 80°. Formation energies have the Fermi level at the method's own valence edge, and exchange atoms with N₂ molecules and O₂ molecules. They leave out what the glass itself gained, where undoing the defect shows a gain. An atom's spin or share is that in its Voronoi cell.", "charges_tried": ["+1", "0", "−1"], "site": "6 of 6", "place_angstrom": [6.88, 4.84, 4.14], "bonds_of_the_O_that_was_there_in_r2scan": "Si at 1.63, Si at 1.66, Zr at 2.49 Å", "the_host_cells_atoms_by_number_of_bonds_in_r2scan": {"O": {"2": 35, "3": 34, "4": 3}, "Si": {"4": 18}, "Zr": {"5": 2, "6": 10, "7": 6}}, "structure_before_relaxing_made_from_the_r2scan_host": {"lattice_angstrom": [[11.493, 0.127, -0.229], [0.129, 11.53, 0.532], [-0.223, 0.533, 11.874]], "positions_angstrom": {"O1": [0.69, 11.19, 5.48], "O2": [3.76, 3.92, 1.26], "O3": [10.2, 10.14, 3.83], "O4": [6.95, 8.45, 7.84], "O5": [6.27, 6.02, 8.61], "O6": [3.19, 11.39, 8.85], "O7": [3.93, 5.15, 7.48], "O8": [8.71, 8.94, 1.39], "O9": [8.44, 11.08, 5.5], "O10": [2.68, 10.1, 6.4], "O11": [10.08, 3.16, 7.82], "O12": [5.23, 7.72, 4.8], "O13": [10.98, 7.57, 9.25], "O14": [10.46, 5.07, 10.06], "O15": [11.54, 8.64, 5.4], "O16": [4.95, 1.86, 7.53], "O17": [3.82, 9.1, 10.24], "O18": [7.54, 11.36, 7.92], "O19": [10.24, 3.72, 0.63], "O20": [3.02, 7.05, 5.9], "O21": [3.48, 1.28, 5.2], "O22": [6.75, 7.47, 2.42], "O23": [1.28, 9.05, 11.17], "O24": [6.57, 9.98, 9.75], "O25": [8.97, 4.36, 5.8], "O26": [11.13, 8.78, 13.45], "O27": [5.29, 3.03, 3.14], "O28": [2.55, 6.64, 0.9], "O29": [4.29, 5.33, 4.16], "O30": [8.18, 4.93, 10.75], "O31": [4.55, 6.66, 10.72], "O32": [1.39, 9.73, 3.57], "O33": [9.21, 3.63, 3.26], "O34": [4.28, 10.37, 4.34], "O35": [6.21, 10.03, 1.52], "O36": [0.1, 1.9, 9.8], "O37": [2.37, 0.59, 2.05], "O38": [9.17, 9.41, 8.63], "O39": [11.55, 9.71, 7.76], "O40": [2.96, 7.49, 3.36], "O41": [4.43, 7.83, 7.79], "O42": [8.82, 8.46, 5.57], "O43": [0.95, 11.07, 9.72], "O44": [5.23, 10.45, 7.42], "O45": [7.61, 9.39, 3.67], "O46": [5.19, 3.4, 5.66], "O47": [7.07, 6.38, 6.16], "O48": [8.57, 1.82, 6.14], "O49": [11.35, 6.31, 6.96], "O50": [7.18, 7.32, 10.57], "O51": [2.22, 6.84, 8.62], "O52": [2.78, 11.99, 0.08], "O53": [0.15, 0.36, 0.32], "O54": [9.56, 6.41, 0.81], "O55": [5.38, 3.83, 9.91], "O56": [4.55, 0.02, 10.54], "O57": [10.07, 11.45, 10.59], "O58": [1.4, 2.62, 0.62], "O59": [7.43, 3.57, 7.74], "O60": [6.29, 3.94, 0.83], "O61": [5.07, 1.53, 1.05], "O62": [3.18, 9.65, 1.08], "O63": [9.4, 2.46, 10.74], "O64": [1.08, 3.78, 8.33], "O65": [8.83, 6.71, 8.18], "O66": [0.55, 1.43, 7.18], "O67": [9.76, 8.74, 11.14], "O68": [8.99, 6.11, 3.79], "O69": [1.56, 5.66, 10.85], "O70": [0.67, 4.98, 2.42], "O71": [6.17, 1.0, 5.34], "Si72": [4.84, 1.78, 5.86], "Si73": [0.12, 2.5, 8.3], "Si74": [5.39, 4.18, 4.24], "Si75": [7.24, 8.97, 2.07], "Si76": [8.52, 4.61, 4.3], "Si77": [9.54, 4.05, 10.99], "Si78": [10.55, 1.3, 10.58], "Si79": [7.65, 9.83, 8.53], "Si80": [5.1, 3.08, 1.51], "Si81": [3.36, 6.64, 7.47], "Si82": [7.32, 6.81, 7.65], "Si83": [8.76, 3.23, 6.93], "Si84": [0.22, 9.81, 4.7], "Si85": [9.93, 8.02, 0.87], "Si86": [7.61, 0.58, 5.95], "Si87": [3.86, 6.85, 4.49], "Si88": [8.87, 9.81, 4.64], "Si89": [1.6, 1.04, 0.66], "Zr90": [2.65, 11.39, 4.5], "Zr91": [10.99, 9.79, 9.79], "Zr92": [1.9, 8.35, 1.93], "Zr93": [1.38, 11.11, 7.67], "Zr94": [9.2, 6.89, 10.25], "Zr95": [5.49, 4.02, 8.0], "Zr96": [1.93, 4.5, 0.93], "Zr97": [0.52, 5.55, 8.96], "Zr98": [2.58, 10.75, 10.82], "Zr99": [4.62, 11.22, 1.19], "Zr100": [10.51, 8.03, 7.04], "Zr101": [10.24, 4.96, 2.11], "Zr102": [5.49, 8.12, 9.6], "Zr103": [6.39, 4.79, -0.94], "Zr104": [2.58, 7.43, 10.82], "Zr105": [4.42, 9.31, 6.1], "Zr106": [7.33, 7.28, 4.37], "Zr107": [5.13, 11.56, 9.09], "N108": [6.88, 4.84, 4.14]}}, "gap_in_hse06_ev": 5.68, "gap_in_r2scan_ev": 4.44, "levels": [{"charges": "+1/0", "above_valence_edge_in_hse06_ev": 1.06, "below_conduction_edge_in_hse06_ev": 4.62, "above_valence_edge_in_r2scan_ev": 0.1}, {"charges": "0/−1", "above_valence_edge_in_hse06_ev": 1.6, "below_conduction_edge_in_hse06_ev": 4.07, "above_valence_edge_in_r2scan_ev": 0.85}], "vertical_levels": [{"from_charge": "0", "to_charge": "−1", "above_valence_edge_in_hse06_ev": 3.35, "below_conduction_edge_in_hse06_ev": 2.33}, {"from_charge": "−1", "to_charge": "0", "above_valence_edge_in_hse06_ev": 0.14, "below_conduction_edge_in_hse06_ev": 5.54}], "u_by_charge_in_hse06_ev": {"0": 0.55}, "states_in_hse06": [{"charge": "+1", "unpaired_electrons": 0, "carriers": "on or beside the defect", "lowest_of_the_charges_tried_at_fermi_levels": "below 1.06 eV", "formation_energy_in_hse06_ev": 3.84, "formation_energy_in_r2scan_ev": 4.68, "correction_included_in_hse06_ev": 0.14, "bonds_of_the_added_N": "O at 1.47, Si at 1.78, Si at 1.80, Zr at 2.42 Å", "new_bonds_between_anions": ["O47–N108 at 1.47 Å"], "other_minima": [{"uncorrected_energy_over_this_in_hse06_ev": 0.23, "unpaired_electrons": 2, "carriers": "some trapped elsewhere in the film"}], "unpaired_electrons_tried_in_either_method": [0, 2], "starts": {"HSE06": 3, "r²SCAN": 12}, "largest_force_ev_per_angstrom": 0.043, "relaxed_positions_of_atoms_that_moved_over_0.15_angstrom": {"O2": [3.77, 3.9, 1.59], "O4": [6.91, 8.28, 7.63], "O5": [6.22, 5.91, 8.5], "O8": [8.75, 9.08, 1.19], "O9": [8.51, 11.42, 5.07], "O11": [9.96, 2.95, 8.02], "O18": [7.81, 11.05, 7.53], "O22": [6.85, 7.6, 2.33], "O24": [6.55, 9.94, 9.53], "O25": [9.21, 4.4, 6.04], "O27": [5.75, 3.39, 3.22], "O33": [9.06, 3.91, 3.44], "O38": [9.05, 9.09, 8.8], "O39": [11.36, 9.75, 7.74], "O42": [8.73, 8.72, 5.55], "O45": [7.69, 9.52, 3.51], "O47": [6.89, 6.2, 5.96], "O50": [7.18, 7.28, 10.42], "O54": [9.49, 6.53, 1.29], "O61": [5.11, 1.58, 1.3], "O65": [8.81, 6.56, 7.94], "O67": [9.89, 8.45, 11.18], "O68": [9.05, 6.38, 4.18], "Si74": [5.43, 4.32, 4.46], "Si75": [7.32, 9.11, 1.92], "Si76": [8.66, 4.87, 4.63], "Si79": [7.64, 9.67, 8.33], "Si80": [5.19, 3.16, 1.67], "Si82": [7.27, 6.64, 7.55], "Si86": [7.66, 0.59, 5.77], "Si88": [8.9, 9.99, 4.51], "Zr94": [9.17, 6.89, 10.01], "Zr106": [7.34, 7.51, 4.25], "N108": [6.92, 5.21, 4.88]}}, {"charge": "0", "unpaired_electrons": 1, "carriers": "on or beside the defect", "lowest_of_the_charges_tried_at_fermi_levels": "above 1.06 eV and below 1.60 eV", "formation_energy_in_hse06_ev": 4.89, "formation_energy_in_r2scan_ev": 4.78, "bonds_of_the_added_N": "Si at 1.72, Si at 1.76, Zr at 2.35 Å", "atoms_with_most_spin": [{"atom": "N108", "spin": 0.82}], "unpaired_electrons_tried_in_either_method": [1], "starts": {"HSE06": 2, "r²SCAN": 17}, "largest_force_ev_per_angstrom": 0.025, "relaxed_positions_of_atoms_that_moved_over_0.15_angstrom": {"N108": [6.88, 4.97, 4.24]}}, {"charge": "−1", "unpaired_electrons": 0, "lowest_of_the_charges_tried_at_fermi_levels": "above 1.60 eV", "formation_energy_in_hse06_ev": 6.5, "formation_energy_in_r2scan_ev": 5.63, "correction_included_in_hse06_ev": 0.17, "bonds_of_the_added_N": "Si at 1.65, Si at 1.67, Zr at 2.12 Å", "unpaired_electrons_tried_in_either_method": [0], "starts": {"HSE06": 1, "r²SCAN": 8}, "largest_force_ev_per_angstrom": 0.043, "relaxed_positions_of_atoms_that_moved_over_0.15_angstrom": {"O2": [3.6, 3.98, 1.08], "O5": [6.35, 6.03, 8.35], "O7": [3.94, 5.11, 7.66], "O9": [8.05, 11.15, 4.97], "O11": [10.0, 2.9, 7.72], "O12": [5.05, 7.77, 4.8], "O14": [10.34, 5.13, 9.81], "O18": [7.72, 11.25, 7.61], "O19": [10.75, 4.15, 0.43], "O20": [2.92, 6.71, 5.9], "O21": [3.35, 1.2, 5.32], "O22": [6.57, 7.48, 2.13], "O24": [6.56, 10.06, 9.62], "O25": [9.2, 4.25, 5.61], "O27": [4.94, 3.0, 3.05], "O29": [4.58, 5.49, 4.03], "O30": [8.27, 5.04, 10.97], "O31": [4.58, 6.6, 10.57], "O33": [9.44, 3.66, 3.05], "O35": [6.25, 10.15, 1.8], "O38": [9.12, 9.36, 8.82], "O40": [2.79, 7.39, 3.39], "O42": [8.98, 8.92, 6.03], "O45": [7.72, 8.9, 3.76], "O46": [4.92, 3.4, 5.61], "O47": [7.26, 6.65, 5.92], "O48": [8.57, 1.76, 5.82], "O55": [5.65, 3.83, 9.85], "O59": [7.43, 3.51, 7.41], "O60": [6.14, 3.99, 0.81], "O61": [4.95, 1.57, 0.93], "O63": [9.53, 2.62, 10.94], "O64": [0.96, 3.8, 8.24], "O68": [8.91, 6.05, 3.63], "O70": [0.75, 5.13, 2.51], "O71": [6.05, 1.09, 5.33], "Si76": [8.6, 4.49, 4.14], "Si77": [9.68, 4.22, 11.0], "Si80": [4.9, 3.11, 1.41], "Si82": [7.39, 6.91, 7.46], "Si83": [8.8, 3.12, 6.68], "Si86": [7.53, 0.55, 5.67], "Zr94": [9.19, 7.03, 10.17], "Zr96": [1.71, 4.46, 0.88], "Zr101": [10.33, 5.18, 2.12], "Zr106": [6.81, 6.68, 3.98], "N108": [6.93, 4.57, 4.06]}}]}